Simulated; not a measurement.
{"formula": "CsNiRhBr6", "space_group": "P312", "property": "magnetic ground state among collinear orders", "method": {"name": "r²SCAN+U+rVV10 (U = 2.4 eV on Ni)", "program": "dft", "known_error": "On oxides and halides with a U in our tests, it told rightly whether a magnet has a net moment or is an antiferromagnet in 158 of 184, missed measured ordered moments by 0.3 μB on average, and gave an order to 10 of 11 that really have none. Its competing phases and elements may have used any of our builds. Put on one zero, their energies agreed within 0.13 meV per atom in nine of ten, but about one magnetic run in fifty ended in another state."}, "notes": ["The moments are spins alone, and a site's is that within a sphere whose radius is about 0.4 of its atom's shortest bond.", "In our tests on five chlorides and bromides, the gap in r²SCAN with a U was up to 1.5 eV too narrow."], "caution": "Some of these results are doubtful; see the notes after them.", "values": {"magnetic_order": "ferromagnetic", "kind_of_order_is_decided_in_this_method": false, "net_moment_μB_per_formula_unit": 2.0, "magnetisation_T": 0.078, "site_moments_μB": {"Ni": 1.64, "Br": 0.04}, "list_of_orders": [{"order": "spins opposed in none of the Ni–Ni pairs at 6.47 Å and all at 8.21 Å", "energy_meV_per_magnetic_atom": -0.1}, {"order": "parallel spins", "energy_meV_per_magnetic_atom": 0}, {"order": "spins opposed in 2/3 of the Ni–Ni pairs at 6.47 Å and none at 8.21 Å", "energy_meV_per_magnetic_atom": 0.1}, {"order": "spins opposed in 2/3 of the Ni–Ni pairs at 6.47 Å and all at 8.21 Å", "energy_meV_per_magnetic_atom": 0.1}]}, "structure": {"cell": {"a": 6.469, "c": 8.212}, "sites": [["Cs", "1a", 0, 0, 0], ["Ni", "1d", "1/3", "2/3", 0.5], ["Rh", "1f", "2/3", "1/3", 0.5], ["Br", "6l", 0.3628, 0.0069, 0.3268]], "relaxed_in": "r²SCAN+U+rVV10 (U = 2.4 eV on Ni)", "starting_structure": "a calculated one from the Alexandria database"}, "ground_state": {"method": "r²SCAN+U+rVV10", "program": "dft", "energy_above_hull_meV_per_atom": 63}, "notes_on_the_results": {"notes": ["By their coarse meshes of k-points, the list's energies can be several meV off.", "The lowest orders that were compared lie within 1 meV per magnetic atom of each other, so in this method the crystal would order only below about 10 K, if at all, unless other pairs of spins couple more strongly.", "The magnetic order is undecided, since the lowest states are too close to rank with confidence. One of them has opposed spins and no net moment, and the values are for another.", "No state is clearly lower than this one, of those found from five collinear starts. The list's distances and energies, per Ni, are from rougher runs with fewer k-points, on the structure relaxed from parallel spins. With the full k-points, and relaxed only where that promised a gain, the best other state lies 0.1 meV per Ni lower. That is so slight that parallel spins are shown by convention. The list leaves out the state without moments, which lies at +2117."]}}